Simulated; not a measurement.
{"formula": "BaIrZnGa2", "space_group": "P4/mmm", "property": "electron–phonon coupling and superconductivity", "method": {"name": "An attempt at harmonic phonons and their coupling to the electrons by linear response in r²SCAN, without spin–orbit coupling", "program": "dft", "known_error": "In our tests, several metals that have been made had an imaginary phonon in PBEsol, and of the 48 that didn't, three had one in r²SCAN."}, "structure": {"cell": {"a": 4.811, "c": 4.924}, "sites": [["Ba", "1a", 0, 0, 0], ["Ir", "1d", 0.5, 0.5, 0.5], ["Zn", "1c", 0.5, 0.5, 0], ["Ga", "2e", 0, 0.5, 0.5]], "relaxed_in": "r²SCAN", "starting_structure": "a calculated one from the Open Quantum Materials Database"}, "values": {"electron_phonon_coupling_lambda": null, "superconducting_temperature_K": null}, "ground_state": {"method": "r²SCAN", "program": "dft", "energy_above_hull_meV_per_atom": 0, "magnetic_order": "none"}, "notes_on_the_results": {"notes": ["No value is given. In r²SCAN it has an imaginary harmonic phonon, of 4.7i meV at q = (0.5, 0.5, 0.5) in the reciprocal axes of the cell that is given. The crystal may distort, or be held by its atoms' own motion, or the functional may be wrong. A mode this small can also come from too few k-points. In that phonon, Ga has 69% of the atoms' mean square displacement and Ba 31%. That displacement is 69% in the plane of a and b and 31% along c. Of the mean square motion between Ga and its nearest neighbours (Ir), nearly all is across the bonds. There were 2 runs, in which the phonons' mesh, the k-points and the Fermi surface's mesh stood for supercells of the following widths. At 14, 29 and 87 Å, some phonons came out imaginary between the calculated wavevectors. At 17, 34 and 101 Å, a calculated phonon was imaginary, at 4.7i meV. Spin–orbit coupling is left out, which may matter with Ir."]}, "run_times": {"this_property": ["r²SCAN single point, 2 runs (5 atoms): 4 s (5×5×5 k-mesh) and 10 s (700 k-points) on 4 vCPUs (Intel Xeon).", "r²SCAN relaxation (5 atoms, 320 k-points, 4 steps): 12 s on 4 vCPUs (Intel Xeon).", "r²SCAN DFPT electron–phonon coupling with its ground state, Boltzmann resistivity and Eliashberg equations, completed despite an imaginary phonon (5 atoms, 6×6×6 k-mesh, 3×3×3 q-mesh, 18×18×18 fine k- and q-mesh): 9.7 min on 16 vCPUs (Intel Xeon).", "r²SCAN DFPT electron–phonon coupling with its ground state, Boltzmann resistivity and Eliashberg equations, stopped early after an imaginary phonon (5 atoms, 256 k-points, 32-point q-mesh): 1.7 min on 60 vCPUs (Intel Xeon).", "Together these used 4.3 vCPU-hours."]}}